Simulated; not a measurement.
{"formula": "PtSiS", "space_group": "Pca2_1", "property": "Pockels effect", "method": {"name": "r²SCAN perturbation theory for χ⁽²⁾, the Raman tensors, the Born charges and the vibrations at Γ, in a clamped cell at 0 K and at low optical frequency", "program": "The DFT code, with our own scripts for combining those by Veithen, Gonze and Ghosez's formula", "known_error": "In our tests on three crystals whose gaps in r²SCAN are under 1.5 eV, CdSe's r was 0.9 times the measured one, GaAs's 1.4 times, and CuCl's had the wrong sign."}, "notes": ["r is in Voigt's notation, with x, y and z along a, b and c. Symmetry gives the entries that aren't listed, and all change sign in the inverted crystal.", "Each largest value is over all polarisations of the light and directions of the field. The field's sense, which isn't given, is the one that makes r positive, and its parts' signs follow that.", "A field E changes the refractive index n by −n³rE/2.", "The values leave out spin–orbit coupling.", "The remaining notes are on the crystal's structure and ground state.", "The gap in r²SCAN is typically 20 to 30% too narrow, by our tests."], "structure": {"cell": {"a": 5.799, "b": 5.886, "c": 5.746}, "sites": [["Pt", "4a", 0.0119, 0.2383, 0], ["Si", "4a", 0.1074, 0.1322, 0.3893], ["S", "4a", 0.1112, 0.6408, 0.1032]], "relaxed_in": "r²SCAN", "starting_structure": "a calculated one from the Alexandria database"}, "values": {"largest_r_pm_per_V": 0.45, "largest_n3r_pm_per_V": 22.7, "largest_n3r_over_the_permittivity_along_the_field_pm_per_V": 1.21, "of_the_largest_r": {"light_polarised": "along b", "field": "along c", "electrons_part_pm_per_V": 0.01, "ions_part_pm_per_V": 0.44, "clamped_permittivity_along_the_field": 18.8, "vibrations_that_give_most": [{"frequency_cm-1": 378, "part_pm_per_V": 0.41, "kinetic_energy": "91% on Si"}, {"frequency_cm-1": 421, "part_pm_per_V": -0.17, "kinetic_energy": "55% on Si and 45% on S"}, {"frequency_cm-1": 120, "part_pm_per_V": 0.11, "kinetic_energy": "89% on Pt"}]}, "r_pm_per_V": {"r23": 0.45, "r33": -0.45, "r13": 0.15, "r42": -0.03, "r51": 0.0}, "electrons_parts_pm_per_V": {"r23": 0.01, "r33": 0.15, "r13": -0.04, "r42": 0.01, "r51": -0.04}, "ions_parts_pm_per_V": {"r23": 0.44, "r33": -0.6, "r13": 0.19, "r42": -0.05, "r51": 0.04}, "refractive_indices_for_light_polarised": {"along a": 3.686, "along b": 3.691, "along c": 3.677}}, "ground_state": {"method": "r²SCAN", "program": "dft", "energy_above_hull_meV_per_atom": 0, "magnetic_order": "none"}, "notes_on_the_results": {"notes": ["The electrons' response keeps r²SCAN's own gap, which is about 1.8 eV on its k-mesh, though a mesh can miss the band edges. The cell is clamped, as above its acoustic resonances, so the part that a piezoelectric strain adds is left out.", "The product n³r is largest for about the same light and field as r.", "The ratio of n³r to the clamped permittivity along the field is largest for about the same light and field as r."]}, "run_times": {"this_property": ["r²SCAN DFPT Raman tensors and χ⁽²⁾ with their ground state (12 atoms, 4×4×4 k-mesh, 6×6×6 k-mesh for the density and further k-points of its own for the field's response): 4.5 min on 16 vCPUs (AMD EPYC).", "r²SCAN DFPT Γ-point phonons, permittivity and Born charges with their ground state (12 atoms, 96 k-points, further k-points of its own for the field's response): 49 s on 16 vCPUs (AMD EPYC).", "Together these used 86 vCPU-minutes."]}}